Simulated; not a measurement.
{"formula": "Cr2TeO6", "space_group": "P4_2/mnm", "property": "band gap and magnetic moments under pressure", "method": {"name": "r²SCAN+U (U = 1 eV on Cr), from cells of slightly less and more volume with the shape and atoms relaxed, at 0 K", "program": "dft", "known_error": "In our tests of r²SCAN on nine mostly stiff crystals without moments, the gap's dE/d ln V was on average 1.0 eV from the measured one and its dE/dP 7 meV per GPa, though a soft crystal's error per GPa can be many times that, and those tests say nothing of a magnet's slopes."}, "notes": ["The slopes leave out spin–orbit coupling, which can change them.", "The remaining notes are on the crystal's structure and ground state.", "In our tests on oxides, the gap in r²SCAN with a U missed measured ones by 0.5 eV on average, and was about as often too wide as too narrow.", "r²SCAN+U can choose the wrong magnetic order, or give one to a crystal that really has none."], "values": {"gap_slope_with_pressure_meV_per_GPa": 15.9, "gap_slope_with_log_volume_eV": -3.51, "least_direct_gap_slope_with_log_volume_eV": -3.51, "log_moment_slope_with_log_volume": 0.21, "hydrostatic_bulk_modulus_GPa": 220}, "structure": {"cell": {"a": 4.561, "c": 9.029}, "sites": [["Cr", "4e", 0, 0, 0.335], ["Te", "2a", 0, 0, 0], ["O", "4f", 0.3002, 0.3002, 0], ["O", "8j", 0.3075, 0.3075, 0.3367]], "relaxed_in": "r²SCAN+U (U = 1 eV on Cr)", "starting_structure": "a measured one from the Crystallography Open Database"}, "ground_state": {"method": "r²SCAN+U", "program": "dft", "energy_above_hull_meV_per_atom": 0, "band_gap_eV": 2.15, "band_gap_with_spin_orbit_eV": 2.16, "magnetic_order": "antiferromagnetic"}, "notes_on_the_results": {"notes": ["With 2% less and more volume (steps of 0.02 in ln V), and the shape and atoms relaxed, in the same magnetic order, the pressure changes by +4.61 and −4.19 GPa, which is a bulk modulus of 220 GPa. Each 1% of volume changes a by 0.38% and c by 0.23%.", "The r²SCAN+U gap changes by +71 meV when squeezed and by −69 meV when stretched, so dE/d ln V is −3.51 eV and dE/dP is 15.9 meV per GPa.", "The gap stays direct, so the least direct gap has nearly the same slope.", "The integral of the spin density's size, which is 0.67 μB per atom, changes by −0.42% when squeezed and by +0.43% when stretched, so d ln m/d ln V is 0.21."]}, "run_times": {"this_property": ["r²SCAN+U relaxation in a fixed cell, 5 runs (18 atoms, 192 k-points, spin-polarised): from 14 s (2 steps) to 32 s (4 steps) on 16 vCPUs (AMD EPYC), summing to 1.8 min.", "r²SCAN+U single point with band energies, 3 runs (18 atoms, 192 k-points, bands at 31 k-points, spin-polarised): 16 to 18 s each on 16 vCPUs (AMD EPYC), summing to 51 s.", "Together these used 42 vCPU-minutes."]}}